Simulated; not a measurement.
{"formula": "CsRbK2I4", "space_group": "P2/m", "property": "effective masses", "method": {"name": "r²SCAN+rVV10 without spin–orbit coupling or phonons, as the bare bands' conductivity masses, averaged over each edge's carriers at 300 K", "program": "The DFT code and BoltzTraP2 26.3.1", "known_error": "In our tests against HSE06 with spin–orbit coupling, r²SCAN's mean masses were 8% off for the electrons of 12 semiconductors and 13% off for the holes of nine, which were mostly too light."}, "notes": ["A carrier's mass is the harmonic mean over directions.", "The distance to the next band is the least at one k-point, among the states within 0.1 eV of the edge.", "Spin–orbit coupling on its heavy atoms can change the masses markedly.", "The remaining notes are on the crystal's structure and ground state.", "The gap of a halide in r²SCAN+rVV10 is typically 25 to 35% too narrow, by our tests.", "With spin–orbit coupling a gap in r²SCAN+rVV10 is usually too narrow, so it needn't be nearer the real one than the gap without."], "structure": {"cell": {"a": 8.859, "b": 5.104, "c": 8.927, "beta": 109.24}, "sites": [["Cs", "1a", 0, 0, 0], ["Rb", "1e", 0.5, 0.5, 0], ["K", "1f", 0, 0.5, 0.5], ["K", "1g", 0.5, 0, 0.5], ["I", "2m", 0.2511, 0, 0.7334], ["I", "2n", 0.264, 0.5, 0.2721]], "relaxed_in": "r²SCAN+rVV10", "starting_structure": "a calculated one from the Alexandria database"}, "values": {"electron_mass_mₑ": 0.35, "electron_density_of_states_mass_mₑ": 0.34, "effective_density_of_conduction_states_at_300_K_per_cm3": 5e+18, "conduction_bottom_at": "Γ", "distance_to_the_next_conduction_band_eV": 0.45, "hole_mass_mₑ": 2.5, "hole_masses_by_direction_mₑ": {"along [101]": 2.4, "along b": 2.4, "along [10−1]": 2.9}, "hole_density_of_states_mass_mₑ": 3.8, "effective_density_of_valence_states_at_300_K_per_cm3": 1.9e+20, "valence_top_at": "Γ", "distance_to_the_next_valence_band_eV": 0.0}, "ground_state": {"method": "r²SCAN+rVV10", "program": "dft", "energy_above_hull_meV_per_atom": 17, "magnetic_order": "none"}, "run_times": {"this_property": ["r²SCAN+rVV10 single point with band energies, 6 runs (8 atoms, 32 k-points): from 6 s (bands at 80 k-points) to 15 s (bands at 270 k-points) on 16 vCPUs, summing to 70 s.", "BoltzTraP2, band interpolation and Boltzmann transport (8 atoms, 10 bands, 633 irreducible k-points): 24 s on 4 vCPUs (AMD EPYC).", "Together these used 20 vCPU-minutes."]}}